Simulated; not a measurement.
{"formula": "CsOH·3H2O", "space_group": "P2_1/c", "property": "point defect", "of": {"defect": "N on O's site", "site": ["O", "4e", 0.3042, 0.5345, 0.111]}, "method": {"name": "r²SCAN+rVV10 supercell at one k-point, searched from several starting structures in PBEsol, corrected for its size, and set against HSE06's band edges", "program": "VASP 6.6.1, with our DFT code for the band edges and the permittivity, and pydefect 0.10.1 for the correction", "known_error": "Twenty-four acceptors' levels were 0.26 eV from measured ones on average, and mostly too deep; formation energies were 0.5 eV off for Schottky and Frenkel pairs, nearly all in halides, and a like calculation of neutral oxygen vacancies was 0.8 eV off."}, "notes": ["Charges from +3 to −1 were calculated, in a supercell of 96 atoms whose images lie 10.4 Å apart. There, at one mean-value k-point, away from Γ, VASP relaxed 17 defect structures with PBEsol, and then, with r²SCAN+rVV10, the best at each charge that the defect held. A relaxation stops, often at its first step in the second functional, once it is predicted to gain under 4 meV more in the first or 8 meV in the second, and that gain is counted. One that runs out of steps may have up to 50 meV left. The size correction (after Kumagai and Oba) uses a static permittivity of 6.7 to 7.7 by axis. Of three sites it is on the one that is lowest at a charge of −1, by 0.00 and 1.08 eV in PBEsol. Its other charges were started only there, and on another site its levels may differ. Of the four sites that O has, only three were calculated.", "The remaining notes are on the crystal's structure and ground state.", "The gap in r²SCAN+rVV10 is typically 20 to 30% too narrow, by our tests."], "caution": "Some of these results are doubtful; see the notes after them.", "values": {"stable_charges": null, "transition_levels": null, "formation_energy_with_fermi_level_at_valence_band_top_eV": null, "formation_energy_with_fermi_level_in_mid_gap_eV": null}, "structure": {"cell": {"a": 8.597, "b": 5.923, "c": 12.125, "beta": 127.78}, "sites": [["Cs", "4e", 0.1822, 0.1578, 0.2428], ["O", "4e", 0.002, 0.7067, 0.0973], ["O", "4e", 0.2696, 0.6281, 0.4361], ["O", "4e", 0.3042, 0.5345, 0.111], ["O", "4e", 0.4957, 0.1831, 0.1369], ["H", "4e", 0.1129, 0.1207, 0.4807], ["H", "4e", 0.1152, 0.6448, 0.1048], ["H", "4e", 0.3013, 0.6491, 0.0518], ["H", "4e", 0.3419, 0.5129, 0.5102], ["H", "4e", 0.3532, 0.6577, 0.4073], ["H", "4e", 0.4294, 0.6295, 0.263], ["H", "4e", 0.4235, 0.1724, 0.6268]], "relaxed_in": "r²SCAN+rVV10", "starting_structure": "a measured one from the Crystallography Open Database"}, "ground_state": {"method": "r²SCAN+rVV10", "program": "our DFT code", "energy_above_hull_meV_per_atom": 0, "magnetic_order": "none"}, "notes_on_the_results": {"notes": ["The band edges are HSE06's, by our DFT code, 6.5 eV apart. Aligned by the mean electrostatic potential, HSE06's valence-band top lies 0.78 eV below r²SCAN+rVV10's, and its conduction-band bottom 0.38 eV above r²SCAN+rVV10's, whose gap is 5.35 eV with the supercell's settings. Unless it is said below, a deep level stays put while those edges move, so its depth changes by that edge's shift.", "The defect's levels aren't settled, since at a charge of +3 a run didn't finish or didn't settle.", "The study goes on without counting those runs of the defect, so none of the numbers below is settled. As the Fermi level rises through the gap, the defect's charge goes from +3 to +2, then +1, then −1. (+3/+2) lies 1.76 eV above the valence-band top and 4.75 eV below the conduction-band bottom. (+2/+1) lies 1.87 eV above the valence-band top and 4.64 eV below the conduction-band bottom. (+1/−1) lies 2.73 eV above the valence-band top and 3.78 eV below the conduction-band bottom. It takes more than one electron at once (negative U), and there the charge 0 lies 0.73 eV higher. A missing state could only deepen the acceptor level.", "At a charge of −1, it has 3 H at 1.04 Å, where O had 1 H at 0.98 Å. At a charge of +1, it has 2 H at 1.03 Å, where O had 1 H at 0.98 Å, and lies 1.4 Å off the site, and 2 H atoms have moved 1.0 Å off their sites. At a charge of +2, with one unpaired electron and 95% of the atoms' spin on one O and one N, it has 2 H at 1.04 Å, where O had 1 H at 0.98 Å, and lies 1.5 Å off the site, and 2 H atoms have moved 1.0 to 1.2 Å off their sites. At a charge of +3, it has 1 H at 1.04 Å, where O had 1 H at 0.98 Å, and lies 0.6 Å off the site, and 2 H atoms have moved 1.1 to 1.2 Å off their sites.", "Formation energy, not settled: 2.77 eV with the Fermi level in mid-gap (−3.06 eV at the valence-band top and −0.49 eV at the conduction-band bottom), under the conditions of growth that favour the defect most, with chemical potentials, counted from the elements at 0 K, of −1.03 eV for N and −1.87 eV for O, in equilibrium with H₂ gas at 1000 K and 1 bar, N₂ gas at 1000 K and 1 bar and solid CsOH·2H₂O from the Materials Project. Where the energy is below zero, the defect would form until it had moved the Fermi level.", "At a charge of +3 at least one starting structure didn't settle, or rearranged the whole cell, and is left out.", "No charge more positive than +3 was calculated, though it may reach one, so a level may be missing, and the formation energy too high. Only the nearest neighbours are listed, so longer bonds may be left out.", "The remaining notes are on the crystal's structure and ground state.", "Its volume ends 6% smaller than in the measured structure from which it began. The calculation leaves out thermal and zero-point expansion."]}, "run_times": {"this_property": ["Our DFT code, r²SCAN single point, 2 runs (48 atoms): 7 s (24 k-points) and 13 s (80 k-points) on 16 vCPUs (AMD EPYC).", "Our DFT code, r²SCAN single point with band energies, 2 runs (48 atoms, 24 k-points): 8 s (bands at 21 k-points) and 16 s (bands at 72 k-points) on 16 vCPUs (AMD EPYC).", "Our DFT code, HSE06 single point with band energies (48 atoms, 12 k-points, bands at 2 k-points): 1.9 min on 16 vCPUs (AMD EPYC).", "Our DFT code, r²SCAN single point with band energies (48 atoms, 48 k-points, bands at 4 k-points): 9 s on 16 vCPUs (AMD EPYC).", "Our DFT code, r²SCAN DFPT Γ-point phonons, permittivity and Born charges with their ground state (48 atoms, 24 k-points, further k-points of its own for the field's response): 74 s on 16 vCPUs (AMD EPYC).", "pydefect, finite-size charge corrections, 21 runs: 2 to 3 s each on 4 vCPUs, summing to 53 s.", "Its runs, timed or not, include those on the perfect crystal, and any on an element, but not those behind its hull of competing phases."]}}